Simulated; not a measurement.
{"formula": "CaBO2(OH)", "space_group": "P2_1", "property": "orbital make-up of the electronic states", "method": {"name": "r²SCAN, with Löwdin's projections of the states", "program": "our DFT code", "known_error": "In our tests on 61 crystals, our DFT code and VASP agreed within 0.05 eV on a centre and 1 point on a share nine times in ten, but another choice of orbitals often changes a share by 10 to 60% of itself, and typically moves a centre by 0.1 eV, or by 0.3 for an early metal's d and 0.7 for a metal's p."}, "notes": ["Our DFT code projects the states on free atoms' orbitals, made orthogonal by Löwdin's method, and our own script averages over energy, so counts and shares are approximate.", "A shell's centre is the mean energy of the middle 80% of its filled states, over all its element's atoms, and its marks are the means around their 10% and 90% points. Its count includes its share of the bonds, so a formally empty shell has one too.", "What a shell has below the lowest energy that is counted, as in the 2s bands of N, O and F, is left out, so its count can be short.", "Energies are from the valence-band top, and states are counted down to −12 eV. A shell may have gaps between its marks, so its centre is a mean and needn't be a level. Weight in a distant band can pull a mark far out, and the centre too.", "The shares of the highest filled and the lowest empty state are means over any states that are degenerate with them. Those within 0.3 eV can differ, since a flatter band nearby can outweigh that state.", "The empty d shell of Ca is projected on for the shares, and not for the counts.", "The d shell of Ca is wide enough to take in part of the neighbours' states, so its weight in the filled states can be too high.", "The remaining notes are on the crystal's structure and ground state.", "The gap in r²SCAN is typically 20 to 30% too narrow, by our tests."], "caution": "Some of these results are doubtful; see the notes after them.", "structure": {"cell": {"a": 3.545, "b": 5.418, "c": 6.703, "beta": 93.51}, "sites": [["Ca", "2a", 0.2532, 0, 0.1442], ["H", "2a", 0.4549, 0.1889, 0.5003], ["B", "2a", 0.2693, 0.0055, 0.725], ["O", "2a", 0.2324, 0.7807, 0.8085], ["O", "2a", 0.2361, 0.2187, 0.8293], ["O", "2a", 0.3748, 0.0197, 0.524]], "relaxed_in": "r²SCAN", "starting_structure": "a calculated one from the Materials Project"}, "values": {"filled_shells": {"H 1s": {"electrons_per_atom": 0.4, "centre_eV": -7.15, "lower_mark_eV": -8.1, "upper_mark_eV": -3.6}, "B 2p": {"electrons_per_atom": 1.1, "centre_eV": -4.23, "lower_mark_eV": -6.7, "upper_mark_eV": -2.9}, "O 2p": {"electrons_per_atom": 5.1, "centre_eV": -2.77, "lower_mark_eV": -6.2, "upper_mark_eV": -0.7}}, "shares_within_0.3_eV_of_the_valence_band_top_percent": {"O 2p": 96, "Ca 3d": 1, "B 2p": 1, "the rest": 2}, "shares_within_0.3_eV_of_the_conduction_band_bottom_percent": {"H 1s": 9, "Ca 3d": 7, "O 2p": 2, "B 2p": 2, "the rest": 79}, "shares_of_the_highest_filled_state_percent": {"O 2p": 98, "the rest": 1}, "shares_of_the_lowest_empty_state_percent": {"H 1s": 9, "Ca 3d": 5, "B 2p": 2, "O 2p": 1, "the rest": 84}}, "ground_state": {"method": "r²SCAN", "program": "our DFT code", "energy_above_hull_meV_per_atom": 8, "magnetic_order": "none"}, "notes_on_the_results": {"notes": ["The rest of the states lies in shells that aren't named, such as most elements' outer s, or in no orbital, as between the atoms. At the conduction-band bottom it is so large that the named shells are a poor description. Most metals' empty p shells aren't projected on, so their neighbours' counts and shares take in part of that weight.", "The remaining notes are on the crystal's structure and ground state.", "The crystal lies 8 meV per atom above another structure of this formula, one from the Materials Project in space group P2_1/c."]}, "run_times": {"this_property": ["Our DFT code, r²SCAN single point with density of states, 2 runs (12 atoms, 140 k-points, 1,440-point k-mesh for the density of states): 28 to 61 s each on 16 vCPUs (Intel Xeon).", "Of these, the runs added for the analysis of the shells (methods run: r²SCAN) used 7.5 vCPU-minutes.", "Of these, the runs added for the analysis of the band edges (methods run: r²SCAN) used 16 vCPU-minutes.", "A calculation may also rest on runs that weren't added for it."]}}